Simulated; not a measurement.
{"conductor": "TiC (rock salt)", "boundary": "Σ5 (001) twist boundary", "disorientation_deg": 36.9, "series": ["The resistance of grain boundaries in TiC (rock salt): twist on (001)", "The resistance of the Σ5 (001) twist boundary in cubic conductors"], "method": "Landauer transmission at zero bias between two semi-infinite perfect crystals, from plane-wave PAW DFT in our DFT code, in r²SCAN, PBEsol and LAK (the meta-GGA of Lebeda, Aschebrock and Kümmel), all on one structure. The junction's potential comes from a slab of 330 atoms, with about 25 Å or more of each crystal, k-points that span 57 Å or more, Fermi–Dirac occupations at 300 K and no search for lower electronic states. Each crystal's potential comes from a bulk run of its own. The plane waves fade out smoothly around 390 eV in r²SCAN, 390 eV in PBEsol and 570 eV in LAK. The conductance per area, G, is averaged over the electrons' energies at 300 K, with the atoms at rest, and is summed over 2,009 inequivalent k-points in r²SCAN, which the program refined. With G₁ and G₂ the perfect crystals' ballistic conductances, the specific resistance is 1/G − (1/G₁ + 1/G₂)/2, a formula that takes the arriving electrons' directions to be randomised. 1 fΩ m² is 10⁻¹⁵ Ω m². In r²SCAN, PBEsol and LAK we left out the program's second self-consistent run, at 300 K and on refined k-points.", "structure_found_by": "The clean boundary is flat, ordered and at 0 K. 1,577 trials on interatomic potentials, ranked by the learned potential PET-MAD, proposed its forms, at the crystal's own composition. r²SCAN relaxed the best in a periodic bicrystal, whose boundaries are about 14 Å apart, and this is the lowest that ended soundly, or the simplest that ties with it. It was then set between two perfect crystals at r²SCAN's lattice, which were held at the offset of that bicrystal's grains, and r²SCAN relaxed the 19 Å between them again, in a slab with about 7 Å or more of each.", "tests": "On 15 ordered grain boundaries in 11 conductors, 25 Å of each crystal in the slab changed the resistance by at most 0.5%. Relaxing a region about 10 Å thicker around each of those boundaries changed its resistance by at most 2%. As a second code, SIESTA with TBtrans repeated 200 of our smaller ordered boundaries in PBEsol, on the same structures and by the same formula. Of those, 95 had a guest, and 183 were drawn at random. It gave no result on 2 more. Our DFT code's whole resistance differed from SIESTA's by a median 1.3%, and by at most 20%.", "lab_check": "We found no usable measurement of the resistance of a boundary or fault in such a compound. On elemental metals' clean boundaries this method missed its lab check, as in earlier studies, since real polycrystals resisted up to several times as much.", "results": {"r²SCAN": {"specific_resistance_fOhm_m2": 39.4, "conductance_per_fOhm_m2": 0.02339, "perfect_crystal's_ballistic_conductance_per_fOhm_m2": 0.303, "percent_of_channels_reflected": 92.3, "percent_that_must_reflect_for_want_of_a_channel_at_the_same_wavevector_of_this_cell": 18.0, "program's_estimate_of_the_k_sum's_error_in_the_conductance_percent": 0.9}, "PBEsol": {"specific_resistance_fOhm_m2": 29.6, "conductance_per_fOhm_m2": 0.03041, "perfect_crystal's_ballistic_conductance_per_fOhm_m2": 0.304, "percent_of_channels_reflected": 90.0, "percent_that_must_reflect_for_want_of_a_channel_at_the_same_wavevector_of_this_cell": 19.0, "program's_estimate_of_the_k_sum's_error_in_the_conductance_percent": 0.9}, "LAK": {"specific_resistance_fOhm_m2": 44.6, "conductance_per_fOhm_m2": 0.0209, "perfect_crystal's_ballistic_conductance_per_fOhm_m2": 0.305, "percent_of_channels_reflected": 93.2, "percent_that_must_reflect_for_want_of_a_channel_at_the_same_wavevector_of_this_cell": 17.0, "program's_estimate_of_the_k_sum's_error_in_the_conductance_percent": 0.9}}, "range_across_methods_as_percent_of_their_mean": 39.5, "resistivity_that_one_such_boundary_across_a_line_every_10_nm_would_add_uOhm_cm": {"r²SCAN": 394, "PBEsol": 296, "LAK": 446}, "copper_calculated_likewise": {"boundary": "Σ5 (210)[001] symmetric tilt boundary", "specific_resistance_fOhm_m2": {"r²SCAN": 0.142, "PBEsol": 0.14, "LAK": 0.146}, "this_boundary's_over_that": {"r²SCAN": 280, "PBEsol": 210, "LAK": 310}}, "the_boundary": {"about": "In r²SCAN, for the clean boundary in the periodic bicrystal. A bond joins unlike atoms within 2.7 Å. An atom is disturbed if its neighbours lie, as a root mean square, over a tenth of the shortest bond from their places in either grain.", "lattice_constants_A": [4.328, 4.328, 4.328], "energy_J_m2": 1.998, "excess_volume_A3_per_A2": -0.02, "repeat's_area_A2": 46.8, "the_boundary's_plane_is": "no mirror or glide plane", "disturbed_atoms_per_nm2": 42.7, "net_bonds_missing_per_nm2": -12.8, "shortest_distances_A": {"bicrystal": {"C–C": 1.51, "C–Ti": 2.03, "Ti–Ti": 2.64}, "bulk": {"C–C": 3.06, "C–Ti": 2.16, "Ti–Ti": 3.06}}}, "its_electrons": {"method": "r²SCAN", "percent_reflected_at_0.15_eV_below_the_Fermi_level_at_it_and_0.15_eV_above": [95, 92, 93], "least_and_most_Bader_charge_e": {"between_the_crystals": {"C": [-1.93, -1.38], "Ti": [1.65, 1.79]}, "in_the_lower_crystal": {"C": -1.79, "Ti": 1.79}}}, "structure": {"repeat_in_the_plane_A": [[6.8425, 0.0, 0.0], [0.0, 6.8425, 0.0]], "lower_crystal": {"fills_the_heights_below_A": 5.396, "vectors_A": [[-1.3685, 2.737, 0.0], [-2.737, -1.3685, 0.0], [2.0527, -0.6842, 2.1638]], "atoms_A": [["Ti", 3.079, 5.816, 6.478], ["C", 5.816, 7.185, 8.642]]}, "atoms_between_A": [["C", 3.762, 1.025, 6.476], ["C", 1.028, 6.501, 6.476], ["C", 5.133, 5.13, 6.476], ["C", 2.395, 3.763, 6.485], ["C", 6.499, 2.396, 6.476], ["Ti", 3.078, 5.816, 6.474], ["Ti", 0.342, 4.446, 6.474], ["Ti", 4.448, 3.081, 6.475], ["Ti", 1.712, 1.711, 6.474], ["Ti", 5.816, 0.342, 6.471], ["Ti", 3.765, 1.028, 8.613], ["Ti", 6.502, 2.393, 8.613], ["Ti", 5.131, 5.133, 8.613], ["Ti", 2.395, 3.763, 8.618], ["Ti", 1.025, 6.499, 8.613], ["C", 5.816, 0.342, 8.623], ["C", 4.445, 3.077, 8.661], ["C", 1.709, 1.714, 8.661], ["C", 0.346, 4.449, 8.661], ["C", 3.081, 5.813, 8.661], ["Ti", 5.817, 0.342, 10.73], ["Ti", 4.439, 3.088, 10.736], ["Ti", 0.352, 4.439, 10.736], ["Ti", 1.72, 1.72, 10.737], ["Ti", 3.071, 5.807, 10.737], ["C", 3.751, 1.028, 10.807], ["C", 6.503, 2.407, 10.807], ["C", 5.131, 5.119, 10.807], ["C", 1.039, 6.498, 10.806], ["C", 2.395, 3.763, 10.898], ["Ti", 3.833, 1.02, 12.841], ["Ti", 6.495, 2.325, 12.842], ["Ti", 0.958, 6.506, 12.84], ["Ti", 5.139, 5.201, 12.842], ["C", 5.817, 0.342, 12.841], ["Ti", 2.396, 3.763, 13.057], ["C", 3.104, 5.859, 13.416], ["C", 1.687, 1.667, 13.416], ["C", 0.301, 4.473, 13.42], ["C", 4.491, 3.054, 13.42], ["C", 3.723, 6.473, 14.663], ["C", 1.069, 1.053, 14.664], ["C", 6.527, 5.088, 14.667], ["C", 5.107, 2.438, 14.667], ["Ti", 5.817, 0.342, 15.027], ["C", 2.396, 3.763, 15.244], ["Ti", 1.719, 5.747, 15.244], ["Ti", 3.073, 1.779, 15.244], ["Ti", 0.412, 3.086, 15.245], ["Ti", 4.38, 4.44, 15.245], ["C", 5.817, 0.342, 17.187], ["C", 1.71, 5.828, 17.279], ["C", 0.331, 3.077, 17.279], ["C", 3.082, 1.698, 17.279], ["C", 4.462, 4.449, 17.279], ["Ti", 6.493, 5.141, 17.35], ["Ti", 5.142, 2.385, 17.35], ["Ti", 1.019, 1.017, 17.351], ["Ti", 3.774, 6.509, 17.351], ["Ti", 2.396, 3.763, 17.357], ["C", 6.503, 5.135, 19.422], ["C", 5.132, 2.391, 19.422], ["C", 1.025, 1.027, 19.422], ["C", 3.768, 6.498, 19.422], ["C", 2.396, 3.763, 19.461], ["Ti", 5.817, 0.342, 19.469], ["Ti", 0.345, 3.077, 19.475], ["Ti", 4.447, 4.448, 19.475], ["Ti", 1.711, 5.814, 19.475], ["Ti", 3.082, 1.712, 19.474], ["C", 5.818, 0.342, 21.599], ["Ti", 6.5, 5.132, 21.614], ["C", 1.713, 5.817, 21.608], ["C", 0.342, 3.08, 21.608], ["C", 4.45, 4.446, 21.608], ["Ti", 1.028, 1.024, 21.614], ["Ti", 3.765, 6.501, 21.614], ["Ti", 5.135, 2.394, 21.614], ["Ti", 2.396, 3.763, 21.619], ["C", 3.079, 1.709, 21.608], ["C", 1.027, 1.026, 23.772], ["C", 6.502, 5.132, 23.772], ["C", 5.133, 2.394, 23.772], ["C", 3.765, 6.5, 23.772], ["C", 2.396, 3.763, 23.776], ["Ti", 1.712, 5.816, 23.767], ["Ti", 0.343, 3.078, 23.768], ["Ti", 5.817, 0.342, 23.767], ["Ti", 4.45, 4.448, 23.768], ["Ti", 3.081, 1.71, 23.767]], "upper_crystal": {"fills_the_heights_above_A": 24.85, "vectors_A": [[-2.737, 1.3685, 0.0], [-1.3685, -2.737, 0.0], [2.0527, 0.6842, 2.1638]], "atoms_A": [["Ti", 4.449, 4.447, 19.441], ["C", 5.817, 7.184, 21.605]]}}, "run_times": ["r²SCAN relaxation between two leads, in our DFT code (150 atoms): 123 s on 32 vCPUs (AMD EPYC).", "r²SCAN transmission in our DFT code, in which at least one calculation stopped for want of memory: 1,107 s on 32 vCPUs (AMD EPYC 9755).", "r²SCAN transmission in our DFT code (330 atoms): 765 s on one H100.", "PBEsol transmission in our DFT code, in which at least one calculation stopped for want of memory (330 atoms): 2,427 s on 32 vCPUs (Intel Xeon).", "PBEsol transmission in our DFT code (330 atoms): 649 s on one H100.", "LAK transmission in our DFT code, in which at least one calculation stopped for want of memory: 215 s on 32 vCPUs (AMD EPYC 9755).", "LAK transmission in our DFT code (330 atoms): 1,446 s on one H100."]}